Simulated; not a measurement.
{"formula": "ZnGe2As3", "space_group": "Cc", "property": "electric field gradients and quadrupole couplings", "method": {"name": "r²SCAN", "program": "dft", "known_error": "In our tests on 74 crystals, 83 quadrupole couplings of various elements lay typically 10% from the measured ones, and within 25% four times in five, though small ones can be far off."}, "notes": ["The gradients are for atoms at rest. Vzz is the tensor's principal value of largest size. A coupling is the size of eQVzz/h, for the isotope's tabulated quadrupole moment Q (Stone, IAEA, INDC(NDS)-0833, 2021). A site's number counts its element's sites in the structure's order."], "caution": "Some of these results are doubtful; see the notes after them.", "values": {"sites": {"Zn": {"Vzz_1e21_V_per_m2": 1.01, "asymmetry": 0.97, "isotope": "67Zn", "quadrupole_coupling_size_MHz": 2.99, "highest_NQR_line_MHz": 0.794}, "Ge1": {"Vzz_1e21_V_per_m2": 2.66, "asymmetry": 0.52, "isotope": "73Ge", "quadrupole_coupling_size_MHz": 12.6, "highest_NQR_line_MHz": 2.06}, "Ge2": {"Vzz_1e21_V_per_m2": -4.47, "asymmetry": 0.73, "isotope": "73Ge", "quadrupole_coupling_size_MHz": 21.2, "highest_NQR_line_MHz": 3.38}, "As1": {"Vzz_1e21_V_per_m2": -16.0, "asymmetry": 0.3, "Vzz_axis": "towards a neighbouring Zn", "isotope": "75As", "quadrupole_coupling_size_MHz": 120, "highest_NQR_line_MHz": 61.0}, "As2": {"Vzz_1e21_V_per_m2": -16.7, "asymmetry": 0.46, "Vzz_axis": "towards a neighbouring Zn", "isotope": "75As", "quadrupole_coupling_size_MHz": 126, "highest_NQR_line_MHz": 65.1}, "As3": {"Vzz_1e21_V_per_m2": -14.8, "asymmetry": 0.5, "Vzz_axis": "at 89° to its shortest bond (to Ge)", "isotope": "75As", "quadrupole_coupling_size_MHz": 111, "highest_NQR_line_MHz": 58.0}}}, "structure": {"cell": {"a": 6.85, "b": 11.912, "c": 7.395, "beta": 110.95}, "sites": [["Zn", "4a", 0, 0.085, 0], ["Ge", "4a", 0.0082, 0.2449, 0.5077], ["Ge", "4a", 0.012, 0.4169, 0.9937], ["As", "4a", 0.3883, 0.0835, 0.1234], ["As", "4a", 0.3944, 0.2473, 0.6408], ["As", "4a", 0.3933, 0.4206, 0.1436]], "relaxed_in": "r²SCAN", "starting_structure": "a calculated one from the Alexandria database"}, "ground_state": {"method": "r²SCAN", "program": "dft", "energy_above_hull_meV_per_atom": 123, "magnetic_order": "none"}, "notes_on_the_results": {"notes": ["By Löwdin's projections, As1's p orbital along the axis of Vzz holds 1.46 electrons, and the two across it 1.09 each on average; As2's p orbital along the axis of Vzz holds 1.46 electrons, and the two across it 1.09 each on average; As3's p orbital along the axis of Vzz holds 1.56 electrons, and the two across it 1.17 each on average. These counts move charge from anions to cations, so they compare only between sites with like neighbours, and to about 0.03 electron. In our tests such counts followed large changes of a gradient, but not always those of about 10%.", "At Zn, Ge1 and Ge2, a coarser mesh of k-points may change the gradient by up to a quarter, or by 0.04 × 10²¹ V/m² where it is small.", "Where the asymmetry is near 1, Vzz's sign and axis say little."]}, "run_times": {"this_property": ["r²SCAN single point with electric field gradients, 2 runs (12 atoms): 29 s (800 k-points) and 40 s (360 k-points) on 16 vCPUs.", "r²SCAN single point (12 atoms, 360 k-points): 40 s on 16 vCPUs (Intel Xeon).", "Together these used 29 vCPU-minutes."]}}